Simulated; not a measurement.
{"formula": "VO2", "space_group": "C2/m", "property": "thermal expansion", "method": {"name": "harmonic phonons by finite displacements in r²SCAN+U", "program": "Our DFT code for the forces and phonopy 4.13 for the interpolation, with our own scripts for the force constants and sums", "known_error": "In our tests of r²SCAN, 11 of 136 crystals with a measured structure had an imaginary mode, and in 7 crystals whose lowest mode was at 20i to 73i cm⁻¹, VASP's lay within 9 cm⁻¹ of it."}, "notes": ["The remaining notes are on the crystal's structure and ground state.", "A real form can lie above another if it is made at high pressure or temperature. DFT can also misrank two forms, as r²SCAN puts rutile above anatase, and hcp Co above bcc.", "r²SCAN+U can choose the wrong magnetic order, or give one to a crystal that really has none.", "A U can give moments to a compound with one d electron that really has none, as it does the metal SrVO₃, and VO₂, whose ions really pair."], "caution": "Some of these results are doubtful; see the notes after them.", "values": {"mean_linear_expansion_at_300_K_1e-6_per_K": null}, "structure": {"cell": {"a": 8.878, "b": 5.993, "c": 4.458, "beta": 90.48}, "sites": [["V", "4g", 0, 0.2396, 0], ["V", "4i", 0.2582, 0, 0.4866], ["O", "4i", 0.0972, 0, 0.7979], ["O", "4i", 0.3956, 0, 0.1997], ["O", "8j", 0.149, 0.2561, 0.2984]], "relaxed_in": "r²SCAN+U (U = 1 eV on V)", "starting_structure": "a calculated one from the Materials Project"}, "ground_state": {"method": "r²SCAN+U", "program": "our DFT code", "energy_above_hull_meV_per_atom": 9, "magnetic_order": "ferromagnetic", "kind_of_order_is_decided_in_this_method": false}, "notes_on_the_results": {"notes": ["No expansion was calculated, since the quasi-harmonic approximation needs every phonon to be real.", "There are imaginary modes at 2 of the 6 wavevectors that were calculated. The lowest calculated mode is 87i cm⁻¹ at Γ. It has 62% of its kinetic energy on O and 38% on V. O moves furthest. So the crystal would distort at 0 K, unless zero-point motion prevents it. Heat can make such a structure stable, which harmonic phonons can't show.", "The remaining notes are on the crystal's structure and ground state.", "The crystal lies 9 meV per atom above another structure of this formula, one from our own calculations in space group P2_1/c.", "The magnetic order is undecided, since the lowest states are too close to rank with confidence.", "The gap depends on the order: in r²SCAN+U and on the same k-points, another state, with opposed spins and no net moment, has a gap that is 0.49 eV wider."]}, "run_times": {"this_property": ["Our DFT code, r²SCAN+U single point, 92 runs (spin-polarised): from 15 s (12 atoms, 512 k-points) to 3.6 min (24 atoms, 256 k-points) on 16 vCPUs, summing to 1.8 h.", "Our DFT code, PBEsol+U single point, 4 runs (12 atoms, spin-polarised): from 4 s (50 k-points, light settings) to 9 s (72 k-points) on 4 vCPUs (AMD EPYC), summing to 25 s.", "Our DFT code, PBEsol+U single point (12 atoms, 400 k-points, spin-polarised): 12 s on 16 vCPUs (Intel Xeon).", "Our DFT code, PBEsol+U search for the lowest filling of the orbitals, 2 runs (12 atoms, 36 k-points, spin-polarised, light settings): 4 to 17 s each on 4 vCPUs (AMD EPYC).", "Our DFT code, PBEsol+U relaxation, 2 runs (12 atoms, spin-polarised): 8 s (360 k-points, 2 steps) and 13 s (160 k-points, 9 steps) on 16 vCPUs (AMD EPYC).", "Our DFT code, PBEsol+U single point with band energies, 3 runs (12 atoms, 360 k-points, spin-polarised): from 8 s (bands at 30 k-points) to 19 s (bands at 304 k-points) on 16 vCPUs (AMD EPYC), summing to 36 s.", "Our DFT code, PBEsol+U DFPT permittivity and Born charges with their ground state (12 atoms, 360 k-points, 720-point k-mesh for the field's response in a reduced basis, 1,440-point k-mesh for the sum of the electric susceptibility, spin-polarised): 8.0 min on 16 vCPUs (AMD EPYC).", "phonopy, phonon spectrum and thermal properties from given force constants (12 atoms): 12 s on 4 vCPUs (Intel Xeon).", "phonopy, phonon density of states from given force constants (12 atoms): 3 s on 4 vCPUs (AMD EPYC).", "Together these used 31 vCPU-hours."]}}